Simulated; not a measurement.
{"formula": "SrHfO3", "space_group": "Cmcm", "property": "orbital make-up of the electronic states", "method": {"name": "r²SCAN, with Löwdin's projections of the states", "program": "our DFT code", "known_error": "In our tests on 61 crystals, our DFT code and VASP agreed within 0.05 eV on a centre and 1 point on a share nine times in ten, but another choice of orbitals often changes a share by 10 to 60% of itself, and typically moves a centre by 0.1 eV, or by 0.3 for an early metal's d and 0.7 for a metal's p."}, "notes": ["Our DFT code projects the states on free atoms' orbitals, made orthogonal by Löwdin's method, and our own script averages over energy, so counts and shares are approximate.", "A shell's centre is the mean energy of the middle 80% of its filled states, over all its element's atoms, and its marks are the means around their 10% and 90% points. Its count includes its share of the bonds, so a formally empty shell has one too.", "What a shell has below the lowest energy that is counted, as in the 2s bands of N, O and F, is left out, so its count can be short.", "Energies are from the valence-band top, and states are counted down to −12 eV. A shell may have gaps between its marks, so its centre is a mean and needn't be a level. Weight in a distant band can pull a mark far out, and the centre too.", "The shares of the highest filled and the lowest empty state are means over any states that are degenerate with them. Those within 0.3 eV can differ, since a flatter band nearby can outweigh that state.", "The rest of the states lies in shells that aren't named, such as most elements' outer s, or in no orbital, as between the atoms. Most metals' empty p shells aren't projected on, so their neighbours' counts and shares take in part of that weight.", "The empty d shell of Sr is projected on for the shares, and not for the counts.", "The d shell of Sr is wide enough to take in part of the neighbours' states, so its weight in the filled states can be too high.", "These states are calculated without spin–orbit coupling, which would split Hf 5d.", "The remaining notes are on the crystal's structure and ground state.", "The gap in r²SCAN is typically 20 to 30% too narrow, by our tests."], "values": {"filled_shells": {"Hf 5d": {"electrons_per_atom": 1.8, "centre_eV": -2.74, "lower_mark_eV": -3.7, "upper_mark_eV": -1.4}, "O 2p": {"electrons_per_atom": 5.1, "centre_eV": -1.68, "lower_mark_eV": -3.4, "upper_mark_eV": -0.3}}, "shares_within_0.3_eV_of_the_valence_band_top_percent": {"O 2p": 95, "Sr 4d": 2, "Hf 5d": 1, "the rest": 2}, "shares_within_0.3_eV_of_the_conduction_band_bottom_percent": {"Hf 5d": 84, "Sr 4d": 13, "O 2p": 3, "the rest": 1}, "shares_of_the_highest_filled_state_percent": {"O 2p": 97, "Sr 4d": 2, "the rest": 1}, "shares_of_the_lowest_empty_state_percent": {"Hf 5d": 83, "Sr 4d": 14, "O 2p": 2, "the rest": 1}}, "structure": {"cell": {"a": 8.131, "b": 8.225, "c": 8.182}, "sites": [["Sr", "4c", 0, 0.0065, 0.25], ["Sr", "4c", 0, 0.5101, 0.25], ["Hf", "8d", 0.25, 0.25, 0], ["O", "8e", 0.2143, 0, 0], ["O", "8f", 0, 0.2833, 0.0434], ["O", "8g", 0.2053, 0.746, 0.25]], "relaxed_in": "r²SCAN", "starting_structure": "a calculated one from the Materials Project"}, "ground_state": {"method": "r²SCAN", "program": "our DFT code", "energy_above_hull_meV_per_atom": 0, "magnetic_order": "none"}, "run_times": {"this_property": ["Our DFT code, r²SCAN single point with density of states, 2 runs (20 atoms, 75 k-points, 700-point k-mesh for the density of states): 20 to 56 s each on 16 vCPUs (AMD EPYC).", "Of these, the runs added for the analysis of the shells used 5.3 vCPU-minutes.", "Of these, the runs added for the analysis of the band edges used 15 vCPU-minutes."]}}